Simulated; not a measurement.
{"formula": "YCu3Te3", "space_group": "Pnnm", "property": "relaxed structure and formation energy", "method": {"name": "r²SCAN", "program": "dft", "known_error": "On compounds other than oxides and halides in our tests, it missed measured formation enthalpies by 0.06 eV per atom and volumes by 1.6% on average. Its competing phases and elements may have used any of our builds. Put on one zero, their energies agreed within 0.13 meV per atom in nine of ten, but about one magnetic run in fifty ended in another state."}, "notes": ["A learned potential took the relaxation's first steps, and DFT finished it. No distortion of lower symmetry was looked for, except any that an order of spins or orbitals brings, so the crystal may be unstable against one.", "The values with spin–orbit coupling rest on a further run, with no atom moved. All the others leave it out.", "The hull is built from a list of measured and predicted phases of these elements, in the same method. Most of those were relaxed by a learned potential and then loosely by DFT, which in a few left the potential's cell as it was.", "In our tests the cohesive energies of 22 transition metals missed by 0.4 eV per atom on average, and a compound carries its elements' errors in proportion.", "A label such as Cu1 counts that element's sites, in the structure's order.", "The formation energy is relative to hcp Y (ferromagnetic in r²SCAN, unlike the real metal; the moments lower that metal by about 40 meV per Y atom), fcc Cu and trigonal Te.", "Its band edges weren't searched for again with spin–orbit coupling, so its gap with that may be too wide. Its two gaps alone don't show whether spin–orbit coupling has inverted the bands.", "r²SCAN puts Cu's and Ag's filled d levels too high, so such a compound's gap is typically 0.6 to 1.1 eV too narrow, and can close.", "With spin–orbit coupling a gap in r²SCAN is usually too narrow, unless the bands are inverted, so it needn't be nearer the real one than the gap without."], "caution": "Some of these results are doubtful; see the notes after them.", "structure": {"cell": {"a": 6.942, "b": 7.633, "c": 12.733}, "sites": [["Y", "4e", 0, 0, 0.1623], ["Cu", "4g", 0.3749, 0.1274, 0], ["Cu", "8h", 0.1224, 0.63, 0.1746], ["Te", "4g", 0.2503, 0.8013, 0], ["Te", "8h", 0.2378, 0.8167, 0.3372]], "relaxed_in": "r²SCAN", "before_relaxation": {"source": "a guess, made by putting other elements into another crystal's structure, and relaxing or resizing it with learned potentials", "space_group": "Pnnm", "cell": {"a": 6.925, "b": 7.644, "c": 12.759}, "sites": [["Y", "4e", 0, 0, 0.1631], ["Cu", "4g", 0.3783, 0.1279, 0], ["Cu", "8h", 0.1203, 0.629, 0.1724], ["Te", "4g", 0.2489, 0.8032, 0], ["Te", "8h", 0.2357, 0.8163, 0.3374]]}}, "values": {"formation_energy_eV_per_atom": -0.639, "energy_above_hull_meV_per_atom": 15, "cohesive_energy_eV_per_atom": 3.87, "band_gap_eV": 0.54, "gap_is_direct": true, "least_direct_gap_eV": 0.54, "density_g_per_cm3": 6.52, "volume_Å3_per_atom": 24.09, "magnetic_order": "none", "formation_energy_with_spin_orbit_eV_per_atom": -0.63, "band_gap_with_spin_orbit_eV": 0.33, "least_direct_gap_with_spin_orbit_eV": 0.33, "dimensions_of_bonding": 3, "is_polar": false, "nearest_neighbours_Å": {"Cu–Te": 2.59, "Cu–Cu": 2.61, "Y–Cu": 2.95}, "neighbours": {"Y": "6 Cu (2 at 2.95, 2 at 3.46 and 2 at 3.49 Å) and 6 Te (2 at 3.03, 2 at 3.10 and 2 at 3.11 Å) [YTe₆ octahedron, angles 87 to 96°]", "Cu1": "1 Cu at 2.61 Å, 4 Te (1 at 2.63, 2 at 2.65 and 1 at 2.66 Å) and 2 Y at 3.46 Å [CuTe₄ tetrahedron, angles 100 to 121°]", "Cu2": "4 Te at 2.59 to 2.73 Å, 1 Cu at 2.61 Å and 2 Y at 2.95 and 3.49 Å [CuTe₄ tetrahedron, angles 102 to 120°]", "Te1": "4 Cu (1 at 2.63, 1 at 2.66 and 2 at 2.73 Å) and 2 Y at 3.10 Å", "Te2": "4 Cu at 2.59 to 2.70 Å and 2 Y at 3.03 and 3.11 Å"}, "lowest_mixture_of_other_formulas": [{"formula": "Cu7Te4", "space_group": "P-3m1", "share_of_atoms": 0.589, "formation_energy_eV_per_atom": -0.081, "structure_is_from": "OQMD"}, {"formula": "Y2Te3", "space_group": "Fddd", "share_of_atoms": 0.357, "formation_energy_eV_per_atom": -1.698, "structure_is_from": "the Materials Project"}, {"formula": "Cu", "share_of_atoms": 0.054}], "energy_above_that_mixture_meV_per_atom": 15}, "measured": ["Measured on Cu3YTe3 (trigonal, P-3): band gap 0.72 eV (thermal gap from conductivity).", "Measured on Cu3YTe3 (trigonal, P-3): density 6.3 g/cm³ (X-ray).", "Measured on Cu3YTe3 (trigonal, P-3): density 6.4 g/cm³ (pycnometric)."], "notes_on_the_results": {"notes": ["With a gap as narrow as this crystal's, r²SCAN can put the wrong valley lowest, as it does in Ge.", "Through its 6 Te, Y shares faces with 2 Cu, edges with 1 Y and 4 Cu, and corners with 4 Y (Y–Te–Y 133°) and 10 Cu. Through its 4 Te, Cu1 shares edges with 2 Y and 1 Cu, and corners with 4 Y and 10 Cu (Cu–Te–Cu 103 to 131°). Through its 4 Te, Cu2 shares a face with 1 Y, edges with 1 Y and 1 Cu, and corners with 3 Y and 10 Cu (Cu–Te–Cu 103 to 131°).", "Learned potentials relaxed some other structures of this formula and put them higher, and DFT didn't calculate them, so one may still be lower. The nearest is in space group R-3, and is estimated to lie about 30 meV per atom higher.", "The relaxed crystal is itself among the listed phases, one built by analogy with a form of ErCu₃Te₃.", "No moments survive from a start with parallel spins.", "The band gap is direct, at Γ."]}, "run_times": {"relaxation_and_ground_state": ["The learned potential PET-MAD, first guess at the structure, which DFT may not use (28 atoms): 10 s on 4 vCPUs (Intel Xeon).", "r²SCAN single point, 2 runs (28 atoms, 18 k-points): 43 s and 77 s (spin-polarised) on 4 vCPUs (Intel Xeon).", "r²SCAN single point, 2 runs (28 atoms): 10 s (72 k-points) and 14 s (64 k-points) on 16 vCPUs (AMD EPYC).", "r²SCAN relaxation (28 atoms, 36 k-points, 5 steps): 17 s on 16 vCPUs (AMD EPYC).", "r²SCAN single point with band energies, 2 runs (28 atoms, 36 k-points): 10 s (bands at 11 k-points) and 39 s (bands at 72 k-points) on 16 vCPUs (AMD EPYC).", "r²SCAN+SOC single point with band energies (28 atoms, 18 k-points, bands at 12 k-points): 40 s on 16 vCPUs (AMD EPYC).", "Together these used 43 vCPU-minutes."]}}